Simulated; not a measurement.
{"formula": "Na3SbS4", "space_group": "P-42_1c", "property": "relaxed structure and ground state", "method": {"name": "rVV10", "program": "VASP 6.6.1", "in_general": "The crystal is relaxed with density functional theory in VASP, a plane-wave PAW code, using rVV10, a nonlocal van der Waals functional, with spin. DFT starts from a learned potential's guess (PET-MAD or PET-OMat) where that lies near the starting structure, and from the starting structure too where the guess goes far. A few collinear magnetic orders are tried wherever a moment survives, and the relaxation keeps the starting symmetry unless such an order lowers it. All this is at 0 K, for perfectly ordered crystals, without zero-point energy, spin–orbit coupling or a Hubbard U. VASP gives the energies, forces and stresses, and our own optimiser moves the atoms and the cell, with the stress corrected for the finite cutoff."}, "values": {"volume_Å3_per_atom": 23.28, "density_g_per_cm3": 2.84, "formation_energy_eV_per_atom": -0.831, "band_gap_eV": 1.67, "least_direct_gap_eV": 1.67, "magnetic_order": "none"}, "structure": {"cell": {"a": 7.143, "c": 7.301}, "sites": [["Na", "2a", 0, 0, 0], ["Na", "4d", 0, 0.5, 0.0695], ["Sb", "2b", 0, 0, 0.5], ["S", "8e", 0.1751, 0.2115, 0.3145]], "relaxed_in": "rVV10", "starting_structure": "a measured one from the Crystallography Open Database", "before_relaxation": {"space_group": "P-42_1c", "cell": {"a": 7.165, "c": 7.29}, "sites": [["Na", "2a", 0, 0, 0], ["Na", "4d", 0, 0.5, 0.0601], ["Sb", "2b", 0, 0, 0.5], ["S", "8e", 0.1724, 0.2056, 0.3171]]}}, "measured": ["Measured at an unlisted temperature: a = 7.165 Å and c = 7.290 Å (Gamo et al., ACS Applied Energy Materials, 2021; COD 4518779). The relaxed volume is 0.5% smaller. In the measured cell, the relaxed fractional coordinates put every atom within 0.07 Å of its measured place."], "notes_on_the_results": {"notes": ["Relaxed Na₃SbS₄: space group P-42_1c, 16 atoms in the primitive cell, 23.28 Å³ per atom, 2.84 g/cm³", "Neighbours: Na1 has 8 S (4 at 3.02 and 4 at 3.39 Å) [NaS₈ triangular dodecahedron]. Na2 has 6 S (2 at 2.90, 2 at 3.00 and 2 at 3.05 Å). Sb has 4 S at 2.38 Å [SbS₄ tetrahedron]. S has 1 Sb at 2.38 Å and 5 Na at 2.90 to 3.39 Å. The shortest Na–Na distance is 3.61 Å and Na–Sb 3.61 Å.", "Formation energy: −0.831 eV per atom, from bcc Na (space group Im-3m), rhombohedral Sb (space group R-3m) and orthorhombic S₈ (space group Fddd).", "Magnetism: no moments survive from a start with parallel spins.", "Band gap (rVV10): 1.67 eV, direct, at Γ."]}, "run_times": {"this_calculation": ["VASP, rVV10 single point, 2 runs (16 atoms): 30 s (3×3×3 k-mesh, spin-polarised, light settings) and 36 s (54 k-points) on 32 vCPUs (AMD EPYC).", "The learned potential PET-OMat, finite-difference Hessian to precondition DFT's relaxation (16 atoms): 13 s on 4 vCPUs (AMD EPYC).", "VASP, rVV10 relaxation (16 atoms, 3×3×3 k-mesh, 3 steps): 1.8 min on 32 vCPUs (AMD EPYC).", "VASP, rVV10 single point with band energies (16 atoms, 36 k-points, bands at 27 k-points): 77 s on 32 vCPUs (AMD EPYC).", "Together these used 2.3 vCPU-hours."]}}